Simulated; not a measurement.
{"formula": "BaNd2ZnO5", "space_group": "I4/mcm", "property": "relaxed structure and ground state", "method": {"name": "revPBE", "program": "our DFT code", "in_general": "The crystal is relaxed with density functional theory in our DFT code, a plane-wave PAW code, using revPBE, a GGA functional, with spin. DFT starts from a learned potential's guess (PET-MAD or PET-OMat) where that lies near the starting structure, and from the starting structure too where the guess goes far. A few collinear magnetic orders are tried wherever a moment survives, and the relaxation keeps the starting symmetry unless such an order lowers it. All this is at 0 K, for perfectly ordered crystals, without zero-point energy, spin–orbit coupling, a Hubbard U or long-range dispersion forces.", "caveats": ["Holding 4f in the core can leave false steps in formation energy against La and Lu, which keep it in the valence. We haven't measured them in revPBE. A frozen 4f shell overstates the lanthanides' contraction. In our r²SCAN tests against measured cells, insulators' volumes were typically 2% too large with Pr or Nd and 1 to 2% too small with Dy to Tm, against 0.5% too large with Y, La or Lu.", "Our PAW files hold the 4f electrons of Nd in the core, as those of a trivalent ion, so its 4f moments and levels are left out unless a method treats that shell by name."]}, "notes": ["Nd is calculated as trivalent, with its 4f electrons held in the core, so their moment and levels are left out. Its PAW file is pslibrary's, regenerated by Quantum ESPRESSO 7.5's atomic code with an added f projector that was set by agreement with VASP.", "Holding 4f in the core can leave false steps in formation energy against La and Lu, which keep it in the valence. We haven't measured them in revPBE. A frozen 4f shell overstates the lanthanides' contraction. In our r²SCAN tests against measured cells, insulators' volumes were typically 2% too large with Pr or Nd and 1 to 2% too small with Dy to Tm, against 0.5% too large with Y, La or Lu."], "values": {"volume_Å3_per_atom": 15.41, "density_g_per_cm3": 6.84, "formation_energy_eV_per_atom": -2.578, "band_gap_eV": 3.15, "least_direct_gap_eV": 3.28, "magnetic_order_without_4f_moments": "none"}, "structure": {"cell": {"a": 6.868, "c": 11.762}, "sites": [["Ba", "4a", 0, 0, 0.25], ["Nd", "8h", 0.1749, 0.6749, 0], ["Zn", "4b", 0, 0.5, 0.25], ["O", "4c", 0, 0, 0], ["O", "16l", 0.1445, 0.6445, 0.3693]], "relaxed_in": "revPBE", "starting_structure": "a measured one from the Crystallography Open Database", "before_relaxation": {"space_group": "I4/mcm", "cell": {"a": 6.775, "c": 11.548}, "sites": [["Ba", "4a", 0, 0, 0.25], ["Nd", "8h", 0.174, 0.674, 0], ["Zn", "4b", 0, 0.5, 0.25], ["O", "4c", 0, 0, 0], ["O", "16l", 0.146, 0.646, 0.369]]}}, "measured": ["Measured at an unlisted temperature: a = 6.775 Å and c = 11.548 Å (Müller-Buschbaum and Sonne, Journal of the Less Common Metals, 1990; COD 2002509). The relaxed volume is 4.7% larger. In the measured cell, the relaxed fractional coordinates put every atom within 0.02 Å of its measured place."], "notes_on_the_results": {"notes": ["Relaxed BaNd₂ZnO₅: space group I4/mcm, 18 atoms in the primitive cell, 15.41 Å³ per atom, 6.84 g/cm³", "Neighbours: Ba has 10 O (2 at 2.94 and 8 at 2.99 Å). Nd has 8 O (2 at 2.33, 2 at 2.54 and 4 at 2.69 Å). Zn has 4 O at 1.98 Å [ZnO₄ tetrahedron, angles 90 to 120°]. O1 has 4 Nd at 2.54 Å and 2 Ba at 2.94 Å. O2 has 1 Zn at 1.98 Å, 3 Nd (1 at 2.33 and 2 at 2.69 Å) and 2 Ba at 2.99 Å. The shortest Nd–Zn distance is 3.40 Å, Nd–Nd 3.40 Å, Ba–Zn 3.43 Å and Ba–Nd 3.88 Å.", "Formation energy: −2.578 eV per atom, from bcc Ba (space group Im-3m), double hcp Nd (space group P6_3/mmc), hcp Zn (space group P6_3/mmc) and O₂ molecules.", "Magnetism: no moments survive from a start with parallel spins. Nd's 4f moment is left out, since its 4f electrons are held in the core.", "Band gap (revPBE): 3.15 eV, indirect, from Γ to the zone-boundary point k = (0, 0, 1). The least direct gap is 3.28 eV, at the zone-boundary point k = (0, 0, 1). Here k is in the reciprocal axes of the conventional cell."]}, "run_times": {"this_calculation": ["The learned potential PET-OMat, first guess at the structure, which DFT may not use (18 atoms): 9 s on 4 vCPUs (AMD EPYC).", "Our DFT code, revPBE single point, 2 runs (18 atoms): 7 s (128 k-points) and 8 s (32 k-points, spin-polarised) on 4 vCPUs (AMD EPYC).", "Our DFT code, revPBE relaxation (18 atoms, 32 k-points, 7 steps): 24 s on 4 vCPUs (AMD EPYC).", "Our DFT code, revPBE single point with band energies, 2 runs (18 atoms, 32 k-points): 11 s (bands at 12 k-points) and 12 s (bands at 42 k-points) on 4 vCPUs (AMD EPYC).", "Together these used 4.7 vCPU-minutes."]}}